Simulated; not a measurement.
{"formula": "Cu2WO4", "space_group": "P-1", "property": "band gap", "method": {"name": "HSE06, without phonons or spin–orbit coupling, but for the values that name the coupling", "program": "dft", "known_error": "In our tests on 25 oxides of early transition metals to which it gave 2 to 4 eV, HSE06 missed the measured gap, mostly an edge of absorption, by 0.4 eV on average, and was usually too wide."}, "notes": ["The change that spin–orbit coupling makes to the gap is from HSE06 made self-consistent with it.", "Coordinates of k are in the reciprocal axes of the conventional cell.", "The remaining notes are on the crystal's structure and ground state.", "r²SCAN binds monovalent Cu in oxides too weakly against divalent Cu and the metal, by about 0.1 eV for each Cu atom in our test against measurement. So it makes Cu₂O unstable against CuO and Cu, though the real one is stable."], "caution": "The crystal's structure or ground state is in some doubt; see the notes after the results.", "structure": {"cell": {"a": 5.861, "b": 7.891, "c": 8.141, "alpha": 110.18, "beta": 95.09, "gamma": 92.99}, "sites": [["Cu", "1a", 0, 0, 0], ["Cu", "1b", 0, 0, 0.5], ["Cu", "2i", 0.1282, 0.3616, 0.048], ["Cu", "2i", 0.1429, 0.2423, 0.3368], ["Cu", "2i", 0.2192, 0.7041, 0.4013], ["W", "2i", 0.3476, 0.6381, 0.7748], ["W", "2i", 0.4913, 0.0719, 0.82], ["O", "2i", 0.1342, 0.6644, 0.6026], ["O", "2i", 0.139, 0.5417, 0.8756], ["O", "2i", 0.2494, 0.0651, 0.6695], ["O", "2i", 0.28, 0.8216, 0.2472], ["O", "2i", 0.2921, 0.9226, 0.9488], ["O", "2i", 0.4196, 0.287, 0.0085], ["O", "2i", 0.4341, 0.1735, 0.2867], ["O", "2i", 0.4891, 0.4537, 0.6582]], "relaxed_in": "r²SCAN", "starting_structure": "a calculated one from the Materials Project"}, "values": {"band_gap_eV": 2.35, "gap_type": "direct", "valence_top_at": "zone-boundary point k = (0, 0.5, 0)", "conduction_bottom_at": "zone-boundary point k = (0, 0.5, 0)", "least_direct_gap_eV": 2.35, "band_gap_with_spin_orbit_eV": 2.29, "least_direct_gap_with_spin_orbit_eV": 2.29}, "measured": ["Measured on Cu2WO4 (P1): band gap 1.97 eV (powder, diffuse reflectance)."], "ground_state": {"method": "r²SCAN", "program": "dft", "energy_above_hull_meV_per_atom": 54, "band_gap_eV": 1.3, "band_gap_with_spin_orbit_eV": 1.25, "magnetic_order": "none"}, "notes_on_the_results": {"notes": ["The conduction bands are as low at a point near k = (0.08, 0.43, −0.02), to within 0.01 eV.", "The remaining notes are on the crystal's structure and ground state.", "The crystal's relaxation began in space group P1 with 28 atoms in the primitive cell, and ended within 0.03 Å of the higher symmetry of space group P-1.", "Learned potentials relaxed some other structures of this formula and put them higher, and DFT didn't calculate them, so one may still be lower."]}, "run_times": {"this_property": ["HSE06 single point with band energies (28 atoms, 48 k-points, bands at 4 k-points): 60 s on 32 vCPUs (AMD EPYC).", "HSE06 single point with band energies (28 atoms, 12 k-points, bands at 1 k-point): 23 s on 16 vCPUs (AMD EPYC).", "HSE06+SOC single point with band energies (28 atoms, 12 k-points, bands at 1 k-point): 3.9 min on 32 vCPUs (AMD EPYC).", "Together these used 2.7 vCPU-hours."]}}